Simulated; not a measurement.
{"formula": "SmScO3", "space_group": "Pnma", "property": "relaxed structure and ground state", "method": {"name": "LAK", "program": "VASP 6.6.1", "in_general": "The crystal is relaxed with density functional theory in VASP, a plane-wave PAW code, using LAK, a meta-GGA functional, with spin. DFT starts from a learned potential's guess (PET-MAD or PET-OMat) where that lies near the starting structure, and from the starting structure too where the guess goes far. A few collinear magnetic orders are tried wherever a moment survives, and the relaxation keeps the starting symmetry unless such an order lowers it. All this is at 0 K, for perfectly ordered crystals, without zero-point energy, spin–orbit coupling, a Hubbard U or long-range dispersion forces. VASP gives the energies, forces and stresses, and our own optimiser moves the atoms and the cell, with the stress corrected for the finite cutoff.", "caveats": ["Holding 4f in the core can leave false steps in formation energy against La and Lu, which keep it in the valence. We haven't measured them in LAK. A frozen 4f shell overstates the lanthanides' contraction. In our r²SCAN tests against measured cells, insulators' volumes were typically 2% too large with Pr or Nd and 1 to 2% too small with Dy to Tm, against 0.5% too large with Y, La or Lu.", "Our PAW files hold the 4f electrons of Sm in the core, as those of a trivalent ion, so its 4f moments and levels are left out unless a method treats that shell by name."]}, "notes": ["Sm is calculated as trivalent, with its 4f electrons held in the core, so their moment and levels are left out.", "Holding 4f in the core can leave false steps in formation energy against La and Lu, which keep it in the valence. We haven't measured them in LAK. A frozen 4f shell overstates the lanthanides' contraction. In our r²SCAN tests against measured cells, insulators' volumes were typically 2% too large with Pr or Nd and 1 to 2% too small with Dy to Tm, against 0.5% too large with Y, La or Lu."], "structure": {"cell": {"a": 5.817, "b": 8.04, "c": 5.56}, "sites": [["Sm", "4c", 0.0579, 0.25, 0.484], ["Sc", "4a", 0, 0, 0], ["O", "4c", 0.4539, 0.25, 0.6161], ["O", "8d", 0.1966, 0.5607, 0.6947]], "relaxed_in": "LAK", "starting_structure": "a measured one from the Crystallography Open Database", "before_relaxation": {"space_group": "Pnma", "cell": {"a": 5.762, "b": 7.967, "c": 5.534}, "sites": [["Sm", "4c", 0.0569, 0.25, 0.4854], ["Sc", "4a", 0, 0, 0], ["O", "4c", 0.4512, 0.25, 0.6118], ["O", "8d", 0.1944, 0.5606, 0.6986]]}}, "values": {"volume_Å3_per_atom": 13.0, "density_g_per_cm3": 6.21, "formation_energy_eV_per_atom": -3.806, "band_gap_eV": 5.07, "least_direct_gap_eV": 5.07, "magnetic_order_without_4f_moments": "none"}, "measured": ["Measured at an unlisted temperature: a = 5.762 Å, b = 7.967 Å and c = 5.534 Å (Liferovich and Mitchell, Journal of Solid State Chemistry 177, 2188, 2004; COD 1532830). The relaxed volume is 2.4% larger. In the measured cell, the relaxed fractional coordinates put every atom within 0.03 Å of its measured place."], "notes_on_the_results": {"notes": ["Relaxed SmScO₃: space group Pnma, 20 atoms in the primitive cell, 13.00 Å³ per atom, 6.21 g/cm³", "Neighbours: Sm has 8 O at 2.30 to 2.88 Å [1 more O at 3.39 Å]. Sc has 6 O (2 at 2.10 and 4 at 2.13 Å) [ScO₆ octahedron]. O1 has 2 Sc at 2.13 Å and 2 Sm at 2.30 and 2.42 Å. O2 has 2 Sc at 2.10 and 2.13 Å (144° apart) and 3 Sm (1 at 2.34, 1 at 2.63 and 1 at 2.88 Å). The shortest Sm–Sc distance is 3.27 Å and Sm–Sm 3.90 Å.", "Formation energy: −3.806 eV per atom, from rhombohedral Sm (space group R-3m, with weak antiferromagnetic 5d moments in LAK), hcp Sc (space group P6_3/mmc, ferromagnetic in LAK, unlike the real metal) and O₂ molecules.", "Magnetism: no moments survive from a start with parallel spins. Sm's 4f moment is left out, since its 4f electrons are held in the core.", "Band gap (LAK): 5.07 eV, direct, at Γ."]}, "run_times": {"this_calculation": ["VASP, LAK single point, 2 runs (20 atoms): 7.2 min (24 k-points, spin-polarised, light settings) and 10 min (90 k-points) on 4 vCPUs (AMD EPYC).", "The learned potential PET-OMat, finite-difference Hessian to precondition DFT's relaxation (20 atoms): 8 s on 4 vCPUs (Intel Xeon).", "VASP, LAK relaxation (20 atoms, 24 k-points, 4 steps): 7.0 min on 16 vCPUs (AMD EPYC).", "VASP, LAK single point with band energies (20 atoms, 36 k-points, bands at 76 k-points): 5.8 min on 16 vCPUs (AMD EPYC).", "Together these used 4.6 vCPU-hours."]}}